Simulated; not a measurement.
{"formula": "KSF5", "space_group": "Cc", "property": "band gap", "method": {"name": "HSE06, without phonons or spin–orbit coupling, but for the values that name the coupling", "program": "dft"}, "notes": ["HSE06's band edges were sought on its k-mesh, at points where the ground state's bands lie at or near their edges, and where its own levels pointed to a narrower gap. So a place that symmetry doesn't fix is usually taken from those bands, and is only rough.", "Coordinates of k are in the reciprocal axes of the conventional cell."], "caution": "The crystal's structure or ground state is in some doubt; see the notes after the results.", "structure": {"cell": {"a": 8.011, "b": 6.029, "c": 9.327, "beta": 106.54}, "sites": [["K", "4a", 0, 0.0479, 0], ["S", "4a", 0.0089, 0.4971, 0.2424], ["F", "4a", 0.0818, 0.2296, 0.299], ["F", "4a", 0.1734, 0.3912, 0.8914], ["F", "4a", 0.3237, 0.1208, 0.6171], ["F", "4a", 0.402, 0.0214, 0.8614], ["F", "4a", 0.4157, 0.263, 0.2055]], "relaxed_in": "r²SCAN", "starting_structure": "a calculated one from the Alexandria database"}, "values": {"band_gap_eV": 7.24, "gap_type": "indirect", "valence_top_at": "near k = (0.05, 0.64, 0.05)", "conduction_bottom_at": "Γ", "least_direct_gap_eV": 7.32, "least_direct_gap_at": "zone-boundary point k = (1, 0, 0)", "band_gap_with_spin_orbit_eV": 7.24}, "ground_state": {"method": "r²SCAN", "program": "dft", "energy_above_hull_meV_per_atom": 9, "band_gap_eV": 6.03, "magnetic_order": "none"}, "notes_on_the_results": {"notes": ["Spin–orbit coupling doesn't change the gap in r²SCAN on this structure, and so is taken not to change HSE06's.", "The remaining notes are on the crystal's structure and ground state.", "The crystal lies 9 meV per atom above another structure of this formula, one built by analogy with a form of RbSF₅, in space group Pnma."], "on_the_method": {"known_error": "In our tests on 19 halides to which it gave over 6 eV, HSE06 was 2 eV narrower than the measured gap on average."}}, "run_times": {"this_property": ["HSE06 single point with band energies (14 atoms, 30 k-points, bands at 6 k-points): 17 s on 16 vCPUs (Intel Xeon).", "r²SCAN+SOC single point with band energies (14 atoms, 48 k-points, with a search for the band edges over many further k-points): 20 s on 16 vCPUs (AMD EPYC).", "Together these used 9.9 vCPU-minutes.", "Of these, the runs added for a study of the band edges with spin–orbit coupling (methods run: r²SCAN+SOC) used 5.3 vCPU-minutes.", "A calculation may also rest on runs that weren't added for it."]}}